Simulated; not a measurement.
{"formula": "ZnMnCr4Te8", "space_group": "F-43m", "property": "orbital make-up of the electronic states", "method": {"name": "r²SCAN+rVV10, with Löwdin's projections of the states", "program": "our DFT code", "known_error": "In our tests on 61 crystals, our DFT code and VASP agreed within 0.05 eV on a centre and 1 point on a share nine times in ten, but another choice of orbitals often changes a share by 10 to 60% of itself, and typically moves a centre by 0.1 eV, or by 0.3 for an early metal's d and 0.7 for a metal's p."}, "notes": ["Our DFT code projects the states on free atoms' orbitals, made orthogonal by Löwdin's method, and our own script averages over energy, so counts and shares are approximate.", "A shell's centre is the mean energy of the middle 80% of its filled states, over all its element's atoms, and its marks are the means around their 10% and 90% points. Its count includes its share of the bonds, so a formally empty shell has one too.", "In our tests against measurement (in arXiv:1505.05245 and arXiv:2007.11150), r²SCAN put the d states of Zn and Cd 1.6 to 3.2 eV too high.", "Energies are from the valence-band top, and states are counted down to −12 eV, or −17 for Zn 3d, Cr 3d, Te 5s and Te 5p. A shell may have gaps between its marks, so its centre is a mean and needn't be a level. Weight in a distant band can pull a mark far out, and the centre too.", "The shares of the highest filled and the lowest empty state are means over any states that are degenerate with them. Those within 0.3 eV can differ, since a flatter band nearby can outweigh that state.", "The rest of the states lies in shells that aren't named, such as most elements' outer s, or in no orbital, as between the atoms. Most metals' empty p shells aren't projected on, so their neighbours' counts and shares take in part of that weight.", "These states are calculated without spin–orbit coupling, which would split Te 5p, and could mix or swap the make-up of the band edges.", "The remaining notes are on the crystal's structure and ground state.", "r²SCAN+rVV10 can choose the wrong magnetic order, or give one to a crystal that really has none."], "caution": "The crystal's structure or ground state is in some doubt; see the notes after the results.", "structure": {"cell": {"a": 11.404}, "sites": [["Zn", "4a", 0, 0, 0], ["Mn", "4c", 0.25, 0.25, 0.25], ["Cr", "16e", 0.6251, 0.6251, 0.6251], ["Te", "16e", 0.3852, 0.3852, 0.3852], ["Te", "16e", 0.8658, 0.8658, 0.8658]], "relaxed_in": "r²SCAN+rVV10", "starting_structure": "a guess, made by putting other elements into another crystal's structure, and relaxing or resizing it with learned potentials"}, "values": {"filled_shells": {"Zn 3d": {"electrons_per_atom": 10.0, "centre_eV": -7.74, "lower_mark_eV": -7.8, "upper_mark_eV": -7.7}, "Mn 3d": {"electrons_per_atom": 5.4, "centre_eV": -3.99, "lower_mark_eV": -5.0, "upper_mark_eV": -2.3}, "Cr 3d": {"electrons_per_atom": 4.8, "centre_eV": -2.63, "lower_mark_eV": -4.5, "upper_mark_eV": -1.7}, "Te 5s": {"electrons_per_atom": 1.8, "centre_eV": -11.62, "lower_mark_eV": -12.4, "upper_mark_eV": -9.5}, "Te 5p": {"electrons_per_atom": 4.6, "centre_eV": -3.18, "lower_mark_eV": -5.2, "upper_mark_eV": -1.4}}, "shares_within_0.3_eV_of_the_valence_band_top_percent": {"Te 5p": 87, "Cr 3d": 5, "Mn 3d": 3, "the rest": 5}, "shares_within_0.3_eV_of_the_conduction_band_bottom_percent": {"Cr 3d": 53, "Te 5p": 29, "Te 5s": 9, "Mn 3d": 1, "the rest": 9}, "shares_of_the_highest_filled_state_percent": {"Te 5p": 92, "Mn 3d": 3, "Cr 3d": 1, "the rest": 4}, "shares_of_the_lowest_empty_state_percent": {"Cr 3d": 55, "Te 5p": 30, "Te 5s": 7, "Mn 3d": 1, "the rest": 8}, "other_spins_edge_below_the_valence_band_top_eV": 0.59, "other_spins_edge_above_the_conduction_band_bottom_eV": 0.12, "top_and_bottom_have_opposite_spins": false}, "ground_state": {"method": "r²SCAN+rVV10", "program": "our DFT code", "energy_above_hull_meV_per_atom": 0, "magnetic_order": "ferromagnetic"}, "notes_on_the_results": {"notes": ["The remaining notes are on the crystal's structure and ground state.", "The gap depends on the magnetic order: on the k-points of the final runs in r²SCAN+rVV10, an order with opposed spins at +14.5 meV per Mn or Cr atom has a gap about 0.4 eV wider than the given order's.", "Calculated moments can open a gap as narrow as this crystal's in one that is really a metal, as r²SCAN's do in TaSe₂, though a real gap may also be wider."]}, "run_times": {"this_property": ["Our DFT code, r²SCAN+rVV10 single point with density of states (14 atoms, 5×5×5 k-mesh, 9×9×9 k-mesh for the density of states, spin-polarised): 67 s on 16 vCPUs (AMD EPYC)."]}}